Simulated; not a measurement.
{"formula": "PdAu3In2", "space_group": "C2/m", "property": "electric field gradients and quadrupole couplings", "method": {"name": "r²SCAN", "program": "our DFT code", "known_error": "These runs use's own PAW data, which differ from the ground state's."}, "notes": ["The gradients are for atoms at rest. Vzz is the tensor's principal value of largest size. A coupling is the size of eQVzz/h, for the isotope's tabulated quadrupole moment Q (Stone, IAEA, INDC(NDS)-0833, 2021). A site's number counts its element's sites in the structure's order.", "Spin–orbit coupling is left out, which can move the gradients at and beside Au and In. In our tests it moved some heavy elements' by next to nothing, and Bi's in Bi₂Se₃ by over half.", "At Pd, In1 and In2, a coarser mesh of k-points may change the gradient by up to a quarter, or by 0.04 × 10²¹ V/m² where it is small."], "caution": "Some of these results are doubtful; see the notes after them.", "values": {"sites": {"Pd": {"Vzz_1e21_V_per_m2": -5.48, "asymmetry": 0.45, "isotope": "105Pd", "quadrupole_coupling_size_MHz": 87.4, "highest_NQR_line_MHz": 25.3}, "Au1": {"Vzz_1e21_V_per_m2": -4.94, "asymmetry": 0.72, "Vzz_axis": "along a", "isotope": "197Au", "quadrupole_coupling_size_MHz": 65.3, "highest_NQR_line_MHz": 35.3}, "Au2": {"Vzz_1e21_V_per_m2": -7.03, "asymmetry": 0.36, "Vzz_axis": "at 59° to its shortest bond (to In)", "isotope": "197Au", "quadrupole_coupling_size_MHz": 93.0, "highest_NQR_line_MHz": 47.5}, "Au3": {"Vzz_1e21_V_per_m2": 4.7, "asymmetry": 0.37, "Vzz_axis": "at 40° to its shortest bond (to In)", "isotope": "197Au", "quadrupole_coupling_size_MHz": 62.1, "highest_NQR_line_MHz": 31.8}, "In1": {"Vzz_1e21_V_per_m2": -9.65, "asymmetry": 0.01, "isotope": "115In", "quadrupole_coupling_size_MHz": 180, "highest_NQR_line_MHz": 30.0}, "In2": {"Vzz_1e21_V_per_m2": -4.79, "asymmetry": 0.53, "isotope": "115In", "quadrupole_coupling_size_MHz": 89.5, "highest_NQR_line_MHz": 14.6}}}, "structure": {"cell": {"a": 13.43, "b": 3.632, "c": 10.074, "beta": 112.97}, "sites": [["Pd", "4i", 0.1161, 0, 0.0597], ["Au", "4i", 0.069, 0, 0.4013], ["Au", "4i", 0.281, 0, 0.6344], ["Au", "4i", 0.39, 0, 0.3615], ["In", "4i", 0.2146, 0, 0.8642], ["In", "4i", 0.4991, 0, 0.1594]], "relaxed_in": "r²SCAN", "starting_structure": "a calculated one from the Alexandria database"}, "ground_state": {"method": "r²SCAN", "program": "our DFT code", "energy_above_hull_meV_per_atom": 76, "magnetic_order": "none"}, "notes_on_the_results": {"notes": ["At Au1, a coarser mesh of k-points changes the gradient by 8%.", "At Au3, a coarser mesh of k-points changes the gradient by 9%.", "By Löwdin's projections in our DFT code, Au1's d orbitals hold 9.74 electrons, and dxy + dx²−y² − (dxz + dyz)/2 − dz² is −0.02, with z along the axis of Vzz; Au2's d orbitals hold 9.74 electrons, and dxy + dx²−y² − (dxz + dyz)/2 − dz² is +0.04, with z along the axis of Vzz; Au3's d orbitals hold 9.72 electrons, and dxy + dx²−y² − (dxz + dyz)/2 − dz² is +0.02, with z along the axis of Vzz. These counts move charge from anions to cations, so they compare only between sites with like neighbours, and to about 0.03 electron. A positive imbalance makes Vzz more positive, but uneven p orbitals, which aren't counted, often outweigh it.", "The gradient at Pd is what is left of large parts that cancel. In our repeats of gradients over 0.3 × 10²¹ V/m² that passed our other checks, our DFT code's and VASP's sizes differed by over a quarter at 3 of 36 sites of Pd.", "The gradient at Au1, Au2 and Au3 is less sure than the known error says. Those of linear gold(I) were 11 to 38% too small, and those of square-planar gold(III) up to 1.9 mm/s off, most of all where the measured one is near zero."]}, "run_times": {"this_property": ["Our DFT code, r²SCAN single point with electric field gradients (12 atoms, 800 k-points): 67 s on 16 vCPUs (Intel Xeon).", "Our DFT code, r²SCAN single point with electric field gradients on a coarser k-mesh as a check (12 atoms, 400 k-points): 1.9 min on 4 vCPUs (Intel Xeon).", "Our DFT code, r²SCAN single point (12 atoms, 400 k-points): 17 s on 16 vCPUs (AMD EPYC).", "Together these used 30 vCPU-minutes."]}}